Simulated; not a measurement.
{"formula": "PtS", "space_group": "P4_2/mmc", "property": "point defect", "of": {"defect": "Br on S's site"}, "method": {"name": "r²SCAN supercell at one k-point, searched from several starting structures in PBEsol, corrected for its size, and set against HSE06's band edges", "program": "VASP 6.6.1, with our DFT code for the band edges and the permittivity, and pydefect 0.10.1 for the correction", "known_error": "Twenty donors' levels were 0.15 eV from measured ones on average, but the seven deeper than 0.1 eV were 0.4 off and the worst 1.4; formation energies were 0.5 eV off for Schottky and Frenkel pairs, nearly all in halides, and a like calculation of neutral oxygen vacancies was 0.8 eV off."}, "notes": ["Charges from +1 to −1 were calculated, in a supercell of 48 atoms whose images lie 9.9 Å apart. There, at one k-point, VASP relaxed seven defect structures with PBEsol, and then, with r²SCAN, the best at each charge that the defect held. A relaxation stops, often at its first step in the second functional, once it is predicted to gain under 4 meV more in the first or 8 meV in the second, and that gain is counted. One that runs out of steps may have up to 50 meV left. The size correction (after Kumagai and Oba) uses a static permittivity of 12.3 to 16.5 by axis.", "This method can miss carriers that trap themselves on low-spin Co in its oxides, so it may miss one on Pt here, and a shallow level may in truth be deep.", "Br₂ is taken as no richer than at 1000 K and 1 bar, and all else is at 0 K.", "A DX centre isn't ruled out, since the search has missed that deep state of charge −1 in other such donors. Only the nearest neighbours are listed, so longer bonds may be left out."], "caution": "Some of these results are doubtful; see the notes after them.", "values": {"host_band_gap_eV": 1.66, "stable_charges": [1, 0], "further_charges_may_be_stable": true, "transition_levels": [{"charges": "+1/0", "above_valence_band_eV": 1.63, "below_conduction_band_eV": 0.02, "kind": "shallow donor"}], "formation_energy_with_fermi_level_at_valence_band_top_eV": {"+1": 1.17, "0": 2.8}, "formation_energy_with_fermi_level_in_mid_gap_eV": 2.0, "growth_for_these_energies": {"favours_the_defect": "most", "chemical_potentials_from_elements_at_0_K_eV": {"Br": -1.08, "S": -1.09}, "in_equilibrium_with": ["Br₂ gas at 1000 K and 1 bar", "elemental Pt"]}}, "structure": {"cell": {"a": 3.495, "c": 6.112}, "sites": [["Pt", "2c", 0, 0.5, 0], ["S", "2e", 0, 0, 0.25]], "relaxed_in": "r²SCAN", "starting_structure": "a measured one from the Crystallography Open Database"}, "ground_state": {"method": "r²SCAN", "program": "our DFT code", "energy_above_hull_meV_per_atom": 0, "magnetic_order": "none"}, "notes_on_the_results": {"notes": ["Aligned by the mean electrostatic potential, HSE06's valence-band top lies 0.54 eV below r²SCAN's, and its conduction-band bottom 0.42 eV above r²SCAN's, whose gap is 0.70 eV with the supercell's settings. These values leave out spin–orbit coupling, which narrows the ground state's gap by 0.09 eV. Unless it is said below, a deep level stays put while those edges move, so its depth changes by that edge's shift.", "The level (+1/0) is shallow: no deeper state of its electron was found by a search that began in PBEsol, and a hydrogen-like model with a calculated band mass of 0.32 free-electron masses binds it by roughly 0.024 eV.", "At a charge of +1, it has 4 Pt at 2.44 Å, where S had 4 Pt at 2.32 Å.", "With the Fermi level at the valence-band top, the formation energy is 4.86 eV at a charge of −1. By these runs that charge is never stable, and in a larger cell the defect may not keep it.", "The remaining notes are on the crystal's structure and ground state.", "Learned potentials relaxed some other structures of this formula and put them higher, and DFT didn't calculate them, so one may still be lower.", "At its size, the gap in r²SCAN is typically 20 to 40% too narrow, by our tests, and can be under half the real one."]}, "run_times": {"this_property": ["Our DFT code, r²SCAN single point (4 atoms, 128 k-points): 1 s on 4 vCPUs (AMD EPYC).", "Our DFT code, HSE06 single point with band energies (4 atoms, 216 k-points, bands at 2 k-points): 30 s on 16 vCPUs (AMD EPYC).", "Our DFT code, r²SCAN single point with band energies (4 atoms, 405 k-points, bands at 4 k-points): 3 s on 4 vCPUs (AMD EPYC).", "Our DFT code, r²SCAN DFPT Γ-point phonons, permittivity and Born charges with their ground state (4 atoms, 486 k-points, 800-point k-mesh for the field's response in a reduced basis): 63 s on 16 vCPUs (AMD EPYC).", "pydefect, finite-size charge corrections, 7 runs: 2 s each on 4 vCPUs (Intel Xeon), summing to 14 s.", "Its runs, timed or not, include those on the perfect crystal, and any on an element, but not those behind its hull of competing phases."]}}